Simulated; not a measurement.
{"formula": "AgRhSe4", "space_group": "P2/m", "property": "relaxed structure and formation energy", "method": {"name": "r²SCAN", "program": "dft", "known_error": "On compounds other than oxides and halides in our tests, it missed measured formation enthalpies by 0.06 eV per atom and volumes by 1.6% on average. Its competing phases and elements may have used any of our builds. Put on one zero, their energies agreed within 0.13 meV per atom in nine of ten, but about one magnetic run in fifty ended in another state."}, "notes": ["A learned potential took the relaxation's first steps, and DFT finished it. No distortion of lower symmetry was looked for, except any that an order of spins or orbitals brings, so the crystal may be unstable against one.", "The hull is built from a list of measured and predicted phases of these elements, in the same method. Most of those were relaxed by a learned potential and then loosely by DFT, which in a few left the potential's cell as it was.", "In our tests the cohesive energies of 22 transition metals missed by 0.4 eV per atom on average, and a compound carries its elements' errors in proportion.", "The states at the Fermi level are averaged over about 0.1 eV.", "A label such as Se1 counts that element's sites, in the structure's order.", "The formation energy is relative to fcc Ag, fcc Rh and trigonal Se.", "Our list of phases has no other structure of this formula, so none was compared.", "r²SCAN puts Cu's and Ag's filled d levels too high, so such a compound's gap is typically 0.6 to 1.1 eV too narrow, and can close."], "values": {"formation_energy_eV_per_atom": -0.285, "energy_above_hull_meV_per_atom": 34, "cohesive_energy_eV_per_atom": 3.35, "band_gap_eV": 0.0, "states_at_fermi_level_per_eV_per_atom": 0.15, "unenhanced_sommerfeld_coefficient_mJ_per_K2_per_mol_of_atoms": 0.35, "density_g_per_cm3": 6.65, "volume_Å3_per_atom": 21.91, "magnetic_order": "none", "dimensions_of_bonding": 3, "is_polar": false, "nearest_neighbours_Å": {"Se–Se": 2.43, "Rh–Se": 2.48, "Ag–Se": 2.54}, "neighbours": {"Ag": "6 Se (4 at 2.54 and 2 at 3.14 Å)", "Rh": "6 Se (2 at 2.48 and 4 at 2.50 Å) [RhSe₆ octahedron, angles 83 to 97°]", "Se1": "1 Se at 2.43 Å, 2 Rh at 2.50 Å and 1 Ag at 3.14 Å", "Se2": "1 Rh at 2.48 Å and 2 Ag at 2.54 Å"}, "shortest_distances_of_other_pairs_Å": {"Ag–Ag": 3.75, "Rh–Rh": 3.75}, "lowest_mixture_of_other_formulas": [{"formula": "Rh3Se8", "space_group": "R-3", "share_of_atoms": 0.611, "formation_energy_eV_per_atom": -0.457, "structure_is_from": "the Materials Project"}, {"formula": "AgSe2", "space_group": "Pnnm", "share_of_atoms": 0.278, "formation_energy_eV_per_atom": -0.088, "structure_is_by_analogy": true}, {"formula": "Ag2Se", "space_group": "P2_12_12_1", "share_of_atoms": 0.111, "formation_energy_eV_per_atom": -0.132, "structure_is_from": "the Materials Project"}], "energy_above_that_mixture_meV_per_atom": 34}, "structure": {"cell": {"a": 4.875, "b": 3.75, "c": 7.198, "beta": 92.73}, "sites": [["Ag", "1a", 0, 0, 0], ["Rh", "1f", 0, 0.5, 0.5], ["Se", "2m", 0.2966, 0, 0.3962], ["Se", "2n", 0.2161, 0.5, 0.8191]], "relaxed_in": "r²SCAN", "before_relaxation": {"source": "a calculated one from the Alexandria database", "space_group": "P2/m", "cell": {"a": 4.833, "b": 3.817, "c": 7.24, "beta": 91.5}, "sites": [["Ag", "1a", 0, 0, 0], ["Rh", "1f", 0, 0.5, 0.5], ["Se", "2m", 0.297, 0, 0.394], ["Se", "2n", 0.2192, 0.5, 0.8156]]}}, "notes_on_the_results": {"notes": ["Through its 6 Se, Ag shares edges with 2 Ag and 4 Rh. Through its 6 Se, Rh shares edges with 4 Ag and 2 Rh.", "No lower state came from starting with parallel or opposed spins.", "It has no gap, as the valence and conduction bands overlap, by at least 0.29 eV."]}, "run_times": {"relaxation_and_ground_state": ["The learned potential PET-MAD, first guess at the structure, which DFT may not use (6 atoms): 10 s on 4 vCPUs (Intel Xeon).", "r²SCAN single point, 9 runs (6 atoms): from 9 s (252 k-points, light settings) to 21 s (660 k-points) on 4 vCPUs (AMD EPYC), summing to 2.0 min.", "r²SCAN single point, 4 runs (12 atoms, spin-polarised, light settings): from 11 s (126 k-points) to 13 s (120 k-points) on 16 vCPUs (AMD EPYC), summing to 49 s.", "r²SCAN relaxation (6 atoms, 288 k-points, 6 steps): 10 s on 16 vCPUs (AMD EPYC).", "r²SCAN single point with band energies, 2 runs (6 atoms, 336 k-points): 10 s (bands at 484 k-points) and 19 s (bands at 1,548 k-points) on 16 vCPUs (AMD EPYC).", "r²SCAN single point with band energies, 2 runs (6 atoms, 336 k-points): 15 s (bands at 25 k-points) and 17 s (bands at 60 k-points) on 4 vCPUs (AMD EPYC).", "Together these used 34 vCPU-minutes."]}}